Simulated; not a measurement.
{"formula": "TlHg3Sb2Br3", "space_group": "Pbcm", "property": "orbital make-up of the electronic states", "method": {"name": "r²SCAN+rVV10, with Löwdin's projections of the states", "program": "our DFT code", "known_error": "In our tests on 61 crystals, our DFT code and VASP agreed within 0.05 eV on a centre and 1 point on a share nine times in ten, but another choice of orbitals often changes a share by 10 to 60% of itself, and typically moves a centre by 0.1 eV, or by 0.3 for an early metal's d and 0.7 for a metal's p."}, "notes": ["Our DFT code projects the states on free atoms' orbitals, made orthogonal by Löwdin's method, and our own script averages over energy, so counts and shares are approximate.", "A shell's centre is the mean energy of the middle 80% of its filled states, over all its element's atoms, and its marks are the means around their 10% and 90% points. Its count includes its share of the bonds, so a formally empty shell has one too.", "Energies are from the valence-band top, and states are counted down to −17 eV. A shell may have gaps between its marks, so its centre is a mean and needn't be a level. Weight in a distant band can pull a mark far out, and the centre too.", "The shares of the highest filled and the lowest empty state are means over any states that are degenerate with them. Those within 0.3 eV can differ, since a flatter band nearby can outweigh that state.", "These states are calculated without spin–orbit coupling, which would split Br 4p, Hg 5d, Sb 5p and Tl 6p.", "The remaining notes are on the crystal's structure and ground state.", "Without spin–orbit coupling, the gap in r²SCAN+rVV10 of a halide of Tl or Pb is typically about 10% too narrow."], "caution": "Some of these results are doubtful; see the notes after them.", "structure": {"cell": {"a": 6.626, "b": 13.177, "c": 13.145}, "sites": [["Tl", "4d", 0.0088, 0.2465, 0.25], ["Hg", "4a", 0, 0, 0], ["Hg", "4c", 0.4625, 0.25, 0], ["Hg", "4d", 0.4612, 0.4866, 0.25], ["Sb", "8e", 0.3704, 0.0597, 0.5563], ["Br", "4c", 0.8987, 0.25, 0], ["Br", "4d", 0.1023, 0.9954, 0.25], ["Br", "4d", 0.4625, 0.7057, 0.25]], "relaxed_in": "r²SCAN+rVV10", "starting_structure": "a measured one from the Crystallography Open Database"}, "values": {"filled_shells": {"Tl 6s": {"electrons_per_atom": 2.0, "centre_eV": -4.13, "lower_mark_eV": -5.2, "upper_mark_eV": -0.9}, "Tl 6p": {"electrons_per_atom": 0.9, "centre_eV": null, "lower_mark_eV": null, "upper_mark_eV": -1.5}, "Hg 5d": {"electrons_per_atom": 9.9, "centre_eV": -6.47, "lower_mark_eV": -7.1, "upper_mark_eV": -5.9}, "Sb 5s": {"electrons_per_atom": 1.7, "centre_eV": -9.22, "lower_mark_eV": -10.9, "upper_mark_eV": -4.3}, "Sb 5p": {"electrons_per_atom": 3.7, "centre_eV": -2.47, "lower_mark_eV": null, "upper_mark_eV": -0.6}, "Br 4p": {"electrons_per_atom": 5.6, "centre_eV": -1.99, "lower_mark_eV": -4.1, "upper_mark_eV": -0.9}}, "shares_within_0.3_eV_of_the_valence_band_top_percent": {"Sb 5p": 79, "Br 4p": 10, "Hg 5d": 4, "Sb 5s": 1, "the rest": 7}, "shares_within_0.3_eV_of_the_conduction_band_bottom_percent": {"Sb 5s": 20, "Sb 5p": 18, "Br 4p": 10, "Tl 6p": 3, "Hg 5d": 2, "the rest": 47}, "shares_of_the_highest_filled_state_percent": {"Sb 5p": 85, "Br 4p": 6, "Hg 5d": 4, "the rest": 5}, "shares_of_the_lowest_empty_state_percent": {"Sb 5s": 22, "Sb 5p": 15, "Br 4p": 9, "Tl 6p": 4, "Hg 5d": 2, "the rest": 48}}, "ground_state": {"method": "r²SCAN+rVV10", "program": "our DFT code", "energy_above_hull_meV_per_atom": 0, "magnetic_order": "none"}, "notes_on_the_results": {"notes": ["Part of Tl 6p lies far down, among the s bands, which pull its lower mark down to −14.4 eV, and can pull its centre too, which comes out at −4.42 eV, so neither is given as a value.", "Part of Sb 5p lies far down, among the s bands, which pull its lower mark down to −6.5 eV, so that isn't given as a value.", "The rest of the states lies in shells that aren't named, such as most elements' outer s, or in no orbital, as between the atoms. At the conduction-band bottom it is so large that the named shells are a poor description. Most metals' empty p shells aren't projected on, so their neighbours' counts and shares take in part of that weight."]}, "run_times": {"this_property": ["Our DFT code, r²SCAN+rVV10 single point with density of states (36 atoms, 36 k-points, 225-point k-mesh for the density of states): 3.3 min on 16 vCPUs (AMD EPYC)."]}}